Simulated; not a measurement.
{"formula": "InCrWO6", "space_group": "P-31c", "property": "effective masses", "method": {"name": "r²SCAN+U without spin–orbit coupling or phonons, as the bare bands' conductivity masses, averaged over each edge's carriers at 300 K", "program": "The DFT code and BoltzTraP2 26.3.1"}, "notes": ["A carrier's mass is the harmonic mean over directions.", "The distance to the next band is the least at one k-point, among the states within 0.1 eV of the edge.", "Spin–orbit coupling on its heavy atoms can change the masses markedly.", "The moments are held in their order, which a real crystal may have lost at 300 K. Another order, even of nearly the same energy, can halve or double a heavy mass.", "These masses can depend strongly on the U, and with the same U two codes differed by a quarter in one of our tests. Real carriers in such a crystal may hop as small polarons, which are left out.", "Coordinates of k are in the reciprocal axes of the conventional cell.", "The remaining notes are on the crystal's structure and ground state.", "In our tests on oxides, the gap in r²SCAN with a U missed measured ones by 0.5 eV on average, and was about as often too wide as too narrow.", "r²SCAN+U can choose the wrong magnetic order, or give one to a crystal that really has none."], "caution": "Some of these results are doubtful; see the notes after them.", "values": {"electron_mass_mₑ": 1.2, "electron_masses_by_direction_mₑ": {"in the ab plane": 1.1, "along c": 1.6}, "electron_density_of_states_mass_mₑ": 1.9, "effective_density_of_conduction_states_at_300_K_per_cm3": 6.7e+19, "conduction_bottom_at": "near k = (0.33, 0.33, 0.43)", "distance_to_the_next_conduction_band_of_its_spin_eV": 0.33, "hole_mass_mₑ": 9.4, "hole_masses_by_direction_mₑ": {"in the ab plane": 7.1, "along c": 27}, "hole_density_of_states_mass_mₑ": 9.6, "effective_density_of_valence_states_at_300_K_per_cm3": 7.4e+20, "valence_top_at": "near k = (0.66, −0.33, 0.31)", "distance_to_the_next_valence_band_of_its_spin_eV": 0.02}, "structure": {"cell": {"a": 5.061, "c": 9.218}, "sites": [["In", "2b", 0, 0, 0], ["Cr", "2c", "1/3", "2/3", 0.25], ["W", "2d", "2/3", "1/3", 0.25], ["O", "12i", 0.0097, 0.358, 0.6356]], "relaxed_in": "r²SCAN+U (U = 1 eV on Cr and 3 eV on W)", "starting_structure": "a calculated one from the Alexandria database"}, "ground_state": {"method": "r²SCAN+U", "program": "dft", "energy_above_hull_meV_per_atom": 10, "magnetic_order": "antiferromagnetic"}, "notes_on_the_results": {"on_the_method": {"known_error": "We have no test on magnets or on bands as narrow as its holes', whose masses depend strongly on the functional and the U, and whose real carriers often hop as small polarons."}}, "run_times": {"this_property": ["r²SCAN+U single point with band energies, 6 runs (18 atoms, 256 k-points, spin-polarised): from 16 s (bands at 2 k-points) to 67 s (bands at 320 k-points) on 16 vCPUs (AMD EPYC), summing to 3.8 min.", "BoltzTraP2, band interpolation and Boltzmann transport (18 atoms, 10 bands, 201 irreducible k-points): 7 s on 4 vCPUs (AMD EPYC).", "Together these used 61 vCPU-minutes."]}}